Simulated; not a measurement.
{"conductor": "TiB2 (AlB2 type)", "boundary": "(30-31)[1-210] symmetric tilt boundary", "disorientation_deg": 30, "series": ["The resistance of grain boundaries in TiB2 (AlB2 type): symmetric tilt about [1-210]", "The resistance of grain boundaries in TiB2 (AlB2 type): twins by 180° about the boundary's normal", "The resistance of the (30-31)[1-210] symmetric tilt boundary in AlB2 type conductors"], "method": "Landauer transmission at zero bias between two semi-infinite perfect crystals, from plane-wave PAW DFT in our DFT code, in r²SCAN, PBEsol and LAK (the meta-GGA of Lebeda, Aschebrock and Kümmel), all on one structure. The junction's potential comes from a slab of 244 atoms, with about 25 Å or more of each crystal, k-points that span 57 Å or more, Fermi–Dirac occupations at 300 K and no search for lower electronic states. Each crystal's potential comes from a bulk run of its own. The plane waves fade out smoothly around 360 eV in r²SCAN, 330 eV in PBEsol and 570 eV in LAK. The conductance per area, G, is averaged over the electrons' energies at 300 K, with the atoms at rest, and is summed over 1,700 inequivalent k-points in r²SCAN, which the program refined. With G₁ and G₂ the perfect crystals' ballistic conductances, the specific resistance is 1/G − (1/G₁ + 1/G₂)/2, a formula that takes the arriving electrons' directions to be randomised. 1 fΩ m² is 10⁻¹⁵ Ω m². In r²SCAN, PBEsol and LAK we left out the program's second self-consistent run, at 300 K and on refined k-points.", "structure_found_by": "The clean boundary is flat, ordered and at 0 K. 383 trials on interatomic potentials, ranked by the learned potential PET-MAD, proposed its forms, at the crystal's own composition. r²SCAN relaxed the best in a periodic bicrystal, whose boundaries are about 13 Å apart, and this is the lowest that ended soundly, or the simplest that ties with it. It was then set between two perfect crystals at r²SCAN's lattice, which were held at the offset of that bicrystal's grains, and r²SCAN relaxed the 19 Å between them again, in a slab with about 7 Å or more of each.", "tests": "On 15 ordered grain boundaries in 11 conductors, 25 Å of each crystal in the slab changed the resistance by at most 0.5%. Relaxing a region about 10 Å thicker around each of those boundaries changed its resistance by at most 2%. As a second code, SIESTA with TBtrans repeated 200 of our smaller ordered boundaries in PBEsol, on the same structures and by the same formula. Of those, 95 had a guest, and 183 were drawn at random. It gave no result on 2 more. Our DFT code's whole resistance differed from SIESTA's by a median 1.3%, and by at most 20%.", "lab_check": "We found no usable measurement of the resistance of a boundary or fault in such a compound. On elemental metals' clean boundaries this method missed its lab check, as in earlier studies, since real polycrystals resisted up to several times as much.", "results": {"r²SCAN": {"specific_resistance_fOhm_m2": 4.05, "conductance_per_fOhm_m2": 0.1442, "perfect_crystal's_ballistic_conductance_per_fOhm_m2": 0.346, "percent_of_channels_reflected": 58.3, "program's_estimate_of_the_k_sum's_error_in_the_conductance_percent": 0.7}, "PBEsol": {"specific_resistance_fOhm_m2": 3.95, "conductance_per_fOhm_m2": 0.1455, "perfect_crystal's_ballistic_conductance_per_fOhm_m2": 0.342, "percent_of_channels_reflected": 57.4, "program's_estimate_of_the_k_sum's_error_in_the_conductance_percent": 0.6}, "LAK": {"specific_resistance_fOhm_m2": 3.8, "conductance_per_fOhm_m2": 0.1516, "perfect_crystal's_ballistic_conductance_per_fOhm_m2": 0.358, "percent_of_channels_reflected": 57.6, "program's_estimate_of_the_k_sum's_error_in_the_conductance_percent": 0.6}}, "range_across_methods_as_percent_of_their_mean": 6.2, "resistivity_that_one_such_boundary_across_a_line_every_10_nm_would_add_uOhm_cm": {"r²SCAN": 40.5, "PBEsol": 39.5, "LAK": 38.0}, "copper_calculated_likewise": {"boundary": "Σ5 (210)[001] symmetric tilt boundary", "specific_resistance_fOhm_m2": {"r²SCAN": 0.142, "PBEsol": 0.14, "LAK": 0.146}, "this_boundary's_over_that": {"r²SCAN": 29, "PBEsol": 28, "LAK": 26}}, "the_boundary": {"about": "In r²SCAN, for the clean boundary in the periodic bicrystal. A bond joins unlike atoms within 2.97 Å. An atom is disturbed if its neighbours lie, as a root mean square, over a tenth of the shortest bond from their places in either grain.", "lattice_constants_A": [3.025, 3.025, 3.222], "energy_J_m2": 2.889, "excess_volume_A3_per_A2": 0.11, "repeat's_area_A2": 30.3, "the_boundary's_plane_is": "a mirror", "disturbed_atoms_per_nm2": 46.2, "net_bonds_missing_per_nm2": 6.6, "shortest_distances_A": {"bicrystal": {"B–B": 1.71, "B–Ti": 2.17, "Ti–Ti": 2.75}, "bulk": {"B–B": 1.75, "B–Ti": 2.38, "Ti–Ti": 3.02}}}, "its_electrons": {"method": "r²SCAN", "percent_reflected_at_0.15_eV_below_the_Fermi_level_at_it_and_0.15_eV_above": [57, 58, 59], "least_and_most_Bader_charge_e": {"between_the_crystals": {"B": [-1.06, -0.63], "Ti": [1.37, 1.6]}, "in_the_lower_crystal": {"Ti": 1.54, "B": -0.77}}}, "structure": {"repeat_in_the_plane_A": [[3.0248, 0.0, 0.0], [-1.5124, 10.0151, 0.0]], "lower_crystal": {"fills_the_heights_below_A": 3.214, "vectors_A": [[-3.0248, 0.0, 0.0], [-1.5124, -10.0151, 0.0], [0.0, -3.11, 0.8428]], "atoms_A": [["Ti", 0.0, 0.0, 6.375], ["B", -1.512, -1.327, 7.639], ["B", 0.0, -1.098, 8.481]]}, "atoms_between_A": [["B", 1.512, 7.549, 3.423], ["B", 0.0, 4.208, 3.424], ["Ti", 0.0, 9.33, 3.847], ["B", 1.512, 4.436, 4.267], ["B", 0.0, 1.097, 4.269], ["Ti", 0.0, 6.222, 4.688], ["B", 1.512, 1.323, 5.113], ["B", 1.512, 8.007, 5.109], ["Ti", 0.0, 3.108, 5.532], ["B", 0.0, 8.234, 5.957], ["B", 1.512, 4.894, 5.949], ["Ti", 0.0, -0.004, 6.384], ["B", 0.0, 5.128, 6.788], ["B", 1.512, 1.779, 6.796], ["Ti", 1.512, 6.912, 7.208], ["B", 0.0, 2.001, 7.637], ["B", 0.0, 8.685, 7.65], ["Ti", 1.512, 3.797, 8.063], ["B", 0.0, 5.607, 8.46], ["B", 1.512, 8.907, 8.512], ["Ti", 1.512, 0.656, 8.918], ["B", 1.512, 5.845, 9.3], ["B", 0.0, 2.438, 9.313], ["Ti", 0.0, 7.616, 9.748], ["B", 1.512, 2.64, 10.159], ["B", 1.512, 9.335, 10.238], ["Ti", 0.0, 4.473, 10.535], ["B", 1.512, 6.367, 10.966], ["B", 0.0, 9.571, 11.112], ["Ti", 0.0, 1.311, 11.372], ["B", 1.512, 3.123, 11.799], ["B", 0.0, 6.552, 11.846], ["B", 1.512, 0.12, 12.749], ["B", 0.0, 3.369, 12.749], ["Ti", 1.512, 8.322, 12.749], ["Ti", 1.512, 5.131, 12.749], ["B", 0.0, 6.552, 13.652], ["B", 1.512, 3.123, 13.699], ["Ti", 0.0, 1.311, 14.126], ["B", 0.0, 9.571, 14.387], ["B", 1.512, 6.367, 14.532], ["Ti", 0.0, 4.473, 14.963], ["B", 1.512, 9.335, 15.26], ["B", 1.512, 2.64, 15.339], ["Ti", 0.0, 7.616, 15.751], ["B", 0.0, 2.438, 16.185], ["B", 1.512, 5.845, 16.198], ["Ti", 1.512, 0.656, 16.58], ["B", 1.512, 8.907, 16.986], ["B", 0.0, 5.607, 17.038], ["Ti", 1.512, 3.797, 17.435], ["B", 0.0, 8.685, 17.848], ["B", 0.0, 2.001, 17.861], ["Ti", 1.512, 6.912, 18.29], ["B", 0.0, 5.128, 18.71], ["B", 1.512, 1.779, 18.703], ["Ti", 0.0, -0.004, 19.114], ["B", 1.512, 4.894, 19.549], ["B", 0.0, 8.234, 19.541], ["Ti", 0.0, 3.108, 19.966], ["B", 1.512, 8.007, 20.389], ["B", 1.512, 1.323, 20.385], ["Ti", 0.0, 6.222, 20.81], ["B", 0.0, 1.097, 21.229], ["B", 1.512, 4.436, 21.232], ["Ti", 0.0, 9.33, 21.651], ["B", 0.0, 4.208, 22.074], ["B", 1.512, 7.549, 22.075]], "upper_crystal": {"fills_the_heights_above_A": 22.284, "vectors_A": [[3.0248, 0.0, 0.0], [1.5124, 10.0151, 0.0], [0.0, 3.11, 0.8428]], "atoms_A": [["Ti", 0.0, 0.0, 19.124], ["B", 1.512, 1.327, 20.388], ["B", 0.0, 1.098, 21.231]]}}, "run_times": ["r²SCAN relaxation between two leads, in our DFT code (118 atoms): 132 s on 32 vCPUs (Intel Xeon).", "r²SCAN transmission in our DFT code (244 atoms): 185 s on one H100.", "PBEsol transmission in our DFT code (244 atoms): 163 s on one H100.", "LAK transmission in our DFT code (244 atoms): 196 s on one H100."]}